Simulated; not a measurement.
{"formula": "BaI2", "space_group": "P-62m", "property": "refractive index and optical absorption", "method": {"name": "r²SCAN with spin–orbit coupling, by independent particles, with the shift that would give HSE06's gap without the coupling, and without excitons, local fields or phonons", "program": "dft", "known_error": "In our tests it missed 15 measured gaps of compounds of Tl, Pb or Bi by 0.4 eV on average, mostly too low, and eight refractive indices were 4% too high."}, "notes": ["Each transition is smeared by 0.1 eV, which limits how well an onset is placed.", "The onsets share the error of HSE06's gap. In our tests on 150 semiconductors to which it gave 1 to 4 eV, HSE06 missed the measured gap by 0.3 eV on average, and was up to about 1 eV too narrow in ionic ones.", "The remaining notes are on the crystal's structure and ground state.", "The gap of a halide in r²SCAN+rVV10 is typically 25 to 35% too narrow, by our tests.", "With spin–orbit coupling a gap in r²SCAN+rVV10 is usually too narrow, so it needn't be nearer the real one than the gap without."], "values": {"refractive_index_at_long_wavelengths": 2.06, "electronic_permittivity": 4.23, "refractive_index_at_589_nm": 2.13, "refractive_index_at_589_nm_by_polarisation": {"across c": 2.14, "along c": 2.1}, "birefringence_at_long_wavelengths": 0.027, "birefringence_at_589_nm": 0.031, "abbe_number": 21, "onset_of_direct_absorption_at_1_per_μm_eV": 4.43, "onset_above_band_gap_eV": 0.9, "onset_of_direct_absorption_at_10_per_μm_eV": 4.96, "direct_absorption_at_589_nm_per_μm": 0, "efficiency_of_an_ideal_solar_cell_0.5_μm_thick_by_direct_absorption_percent": 0.2}, "structure": {"cell": {"a": 9.151, "c": 5.142}, "sites": [["Ba", "1a", 0, 0, 0], ["Ba", "2d", "1/3", "2/3", 0.5], ["I", "3f", 0.4072, 0, 0], ["I", "3g", 0.7431, 0, 0.5]], "relaxed_in": "r²SCAN+rVV10", "starting_structure": "a calculated one from the Materials Project"}, "ground_state": {"method": "r²SCAN+rVV10", "program": "dft", "energy_above_hull_meV_per_atom": 0, "magnetic_order": "none"}, "notes_on_the_results": {"notes": ["Every transition is moved up by 0.47 eV, which without the coupling would make the least direct gap 3.88 eV, as in HSE06. The coupling narrows r²SCAN's least direct gap by 0.35 eV, to 3.06 eV, which the shift makes 3.53 eV. It narrows r²SCAN's band gap by 0.35 eV, and the same change turns the 3.88 eV in HSE06 into 3.53 eV.", "Direct absorption that is under 1 per μm, but can still matter in a thick piece, begins at the least direct gap of 3.53 eV.", "Some polarisation reaches 1 per μm at 4.40 eV, and at 4.48 eV all of them do, a spread of 0.08 eV. By axis, it is first reached at 4.40 eV across c and 4.48 eV along c.", "Up to 11 eV, the mean ε₂, smoothed, has a peak of 8.8 at 6.3 eV.", "Without the coupling, by the same functional and shift, absorption would reach 1 per μm at 4.65 eV, which is 0.77 eV above its band gap of 3.88 eV; the spread between polarisations would be 0.26 eV; the index at 589 nm would be 2.12; the Abbe number would be 22.0; a film's efficiency would be 0.0%."]}, "run_times": {"this_property": ["r²SCAN single point, 2 runs (9 atoms): 14 s (45 k-points) and 18 s (128 k-points) on 4 vCPUs (AMD EPYC).", "r²SCAN single point with band energies, 2 runs (9 atoms, 45 k-points): 15 s (bands at 9 k-points) and 34 s (bands at 45 k-points) on 4 vCPUs (AMD EPYC).", "HSE06 single point with band energies (9 atoms, 16 k-points, bands at 2 k-points): 18 s on 16 vCPUs (AMD EPYC).", "r²SCAN+SOC single point with band energies (9 atoms, 45 k-points, with a search for the band edges over many further k-points): 17 s on 16 vCPUs (AMD EPYC).", "r²SCAN+SOC single point with independent-particle optics (9 atoms, 45 k-points, 5,625-point k-mesh for the optics, 156 empty bands): 46 min on 32 vCPUs (AMD EPYC).", "r²SCAN single point with independent-particle optics (9 atoms, 45 k-points, 5,625-point k-mesh for the optics, 78 empty bands): 7.0 min on 16 vCPUs (AMD EPYC).", "r²SCAN single point with independent-particle optics (9 atoms, 54 k-points, 78 empty bands): 11 min on 4 vCPUs (AMD EPYC).", "Together these used 27 vCPU-hours."]}}